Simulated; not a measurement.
{"series": "on bare W(110): WF₆ loses one F after another, the first as it arrives from the gas", "what_changes": "the number of ligands already lost", "about": "These values are gathered from the members' own records, and the series may have further members that aren't given here. A pair of members is compared in the methods that have both. The methods disagree on it if two put it in opposite orders, each by more than any stated margin, and it's otherwise too close to tell if one is within that margin. Signs are counted likewise. A percentage is null where the mean size is within the margin. Agreement between methods doesn't show that they're right.", "quantities": [{"quantity": "the barrier from the lowest earlier minimum on the surface to the saddle, in eV", "methods_and_checks": [{"for": ["0"], "about": "Plane-wave PAW DFT on slabs in the DFT code, with no zero-point terms. A learned potential proposed the structures, r²SCAN+rVV10 converged them, and any other method is a single point on those. This sort of step missed our check against measurements. Against 10 barriers from the gas to the dissociation of H₂, CH₄ and NH₃ on elemental metals, derived from experiments, r²SCAN+rVV10 was off by 0.34 eV on average (55% of their mean size), and too low in 9. Of 24 differences over 0.3 eV between those cases, r²SCAN+rVV10 had the right sign in 24, and was off by 0.26 eV (35%) on average. Most of the references are for a rigid face, where ours relaxes. That of H₂ on Ru is on the way in from the gas, where ours is a later saddle. No precursor was checked. RPBE has no dispersion term, so can put a state that dispersion binds, as it does a large adsorbed molecule, far too high. The methods' agreement is therefore also counted without it."}, {"for": ["1", "2"], "about": "Plane-wave PAW DFT on slabs in the DFT code, with no zero-point terms. A learned potential proposed the structures, r²SCAN+rVV10 converged them, and any other method is a single point on those. This sort of step hasn't been checked against measurements. Where 17 of our saddles' energies from the gas were set against experiments, mostly for small molecules on silicon and metals, r²SCAN+rVV10 was off by 0.38 eV on average (70% of their mean size), and too low in 16. On the same structures the error was 0.30 eV (55%) in rev-vdW-DF2, 0.28 eV (51%) in RPBE. RPBE has no dispersion term, so can put a state that dispersion binds, as it does a large adsorbed molecule, far too high. The methods' agreement is therefore also counted without it."}], "members": [{"member": "0", "note": "Its own record lists a doubt.", "r²SCAN+rVV10": 0.09, "rev-vdW-DF2": 0.08, "RPBE": 0.14}, {"member": "1", "r²SCAN+rVV10": 0.25, "rev-vdW-DF2": 0.23, "RPBE": 0.31}, {"member": "2", "r²SCAN+rVV10": 0.7, "rev-vdW-DF2": 0.68, "RPBE": 0.75}], "agreement": {"margin": 0.03, "all methods but RPBE": {"on_each_member's_sign": {"agree": 3, "disagree": 0}, "on_each_pair's_order": {"agree": 3, "disagree": 0}}, "all methods": {"on_each_member's_sign": {"agree": 3, "disagree": 0}, "on_each_pair's_order": {"agree": 3, "disagree": 0}}, "rev-vdW-DF2 against r²SCAN+rVV10": {"on_each_member's_sign": {"agree": 3, "disagree": 0}, "on_each_pair's_order": {"agree": 3, "disagree": 0}, "mean_difference": -0.0167, "mean_absolute_difference_as_percent_of_the_mean_size": 4.8, "mean_absolute_difference_in_changes_between_members_as_percent_of_their_mean_size": 1.6}, "RPBE against r²SCAN+rVV10": {"on_each_member's_sign": {"agree": 3, "disagree": 0}, "on_each_pair's_order": {"agree": 3, "disagree": 0}, "mean_difference": 0.0533, "mean_absolute_difference_as_percent_of_the_mean_size": 15.4, "mean_absolute_difference_in_changes_between_members_as_percent_of_their_mean_size": 1.6}}}, {"quantity": "the largest rise on the whole way from the reactants to the products, any desorption included, in eV", "methods_and_checks": [{"for": ["0"], "about": "Plane-wave PAW DFT on slabs in the DFT code, with no zero-point terms. A learned potential proposed the structures, r²SCAN+rVV10 converged them, and any other method is a single point on those. This sort of step missed our check against measurements. Against 10 barriers from the gas to the dissociation of H₂, CH₄ and NH₃ on elemental metals, derived from experiments, r²SCAN+rVV10 was off by 0.34 eV on average (55% of their mean size), and too low in 9. Of 24 differences over 0.3 eV between those cases, r²SCAN+rVV10 had the right sign in 24, and was off by 0.26 eV (35%) on average. Most of the references are for a rigid face, where ours relaxes. That of H₂ on Ru is on the way in from the gas, where ours is a later saddle. No precursor was checked. RPBE has no dispersion term, so can put a state that dispersion binds, as it does a large adsorbed molecule, far too high. The methods' agreement is therefore also counted without it."}, {"for": ["1", "2"], "about": "Plane-wave PAW DFT on slabs in the DFT code, with no zero-point terms. A learned potential proposed the structures, r²SCAN+rVV10 converged them, and any other method is a single point on those. This sort of step hasn't been checked against measurements. Where 17 of our saddles' energies from the gas were set against experiments, mostly for small molecules on silicon and metals, r²SCAN+rVV10 was off by 0.38 eV on average (70% of their mean size), and too low in 16. On the same structures the error was 0.30 eV (55%) in rev-vdW-DF2, 0.28 eV (51%) in RPBE. RPBE has no dispersion term, so can put a state that dispersion binds, as it does a large adsorbed molecule, far too high. The methods' agreement is therefore also counted without it."}], "members": [{"member": "0", "note": "Its own record lists a doubt.", "r²SCAN+rVV10": 0.09, "rev-vdW-DF2": 0.08, "RPBE": 0.14}, {"member": "1", "r²SCAN+rVV10": 0.25, "rev-vdW-DF2": 0.23, "RPBE": 0.31}, {"member": "2", "r²SCAN+rVV10": 0.7, "rev-vdW-DF2": 0.68, "RPBE": 0.75}], "agreement": {"margin": 0.03, "all methods but RPBE": {"on_each_member's_sign": {"agree": 3, "disagree": 0}, "on_each_pair's_order": {"agree": 3, "disagree": 0}}, "all methods": {"on_each_member's_sign": {"agree": 3, "disagree": 0}, "on_each_pair's_order": {"agree": 3, "disagree": 0}}, "rev-vdW-DF2 against r²SCAN+rVV10": {"on_each_member's_sign": {"agree": 3, "disagree": 0}, "on_each_pair's_order": {"agree": 3, "disagree": 0}, "mean_difference": -0.0167, "mean_absolute_difference_as_percent_of_the_mean_size": 4.8, "mean_absolute_difference_in_changes_between_members_as_percent_of_their_mean_size": 1.6}, "RPBE against r²SCAN+rVV10": {"on_each_member's_sign": {"agree": 3, "disagree": 0}, "on_each_pair's_order": {"agree": 3, "disagree": 0}, "mean_difference": 0.0533, "mean_absolute_difference_as_percent_of_the_mean_size": 15.4, "mean_absolute_difference_in_changes_between_members_as_percent_of_their_mean_size": 1.6}}}, {"quantity": "the reaction energy, in eV", "methods_and_checks": [{"for": ["0"], "about": "Plane-wave PAW DFT on slabs in the DFT code, with no zero-point terms. A learned potential proposed the structures, r²SCAN+rVV10 converged them, and any other method is a single point on those. This sort of step missed our check against measurements. Against 10 barriers from the gas to the dissociation of H₂, CH₄ and NH₃ on elemental metals, derived from experiments, r²SCAN+rVV10 was off by 0.34 eV on average (55% of their mean size), and too low in 9. Of 24 differences over 0.3 eV between those cases, r²SCAN+rVV10 had the right sign in 24, and was off by 0.26 eV (35%) on average. Most of the references are for a rigid face, where ours relaxes. That of H₂ on Ru is on the way in from the gas, where ours is a later saddle. No precursor was checked. RPBE has no dispersion term, so can put a state that dispersion binds, as it does a large adsorbed molecule, far too high. The methods' agreement is therefore also counted without it."}, {"for": ["1", "2"], "about": "Plane-wave PAW DFT on slabs in the DFT code, with no zero-point terms. A learned potential proposed the structures, r²SCAN+rVV10 converged them, and any other method is a single point on those. This sort of step hasn't been checked against measurements. Where 17 of our saddles' energies from the gas were set against experiments, mostly for small molecules on silicon and metals, r²SCAN+rVV10 was off by 0.38 eV on average (70% of their mean size), and too low in 16. On the same structures the error was 0.30 eV (55%) in rev-vdW-DF2, 0.28 eV (51%) in RPBE. RPBE has no dispersion term, so can put a state that dispersion binds, as it does a large adsorbed molecule, far too high. The methods' agreement is therefore also counted without it."}], "members": [{"member": "0", "note": "Its own record lists a doubt.", "r²SCAN+rVV10": -3.77, "rev-vdW-DF2": -3.1, "RPBE": -1.55}, {"member": "1", "r²SCAN+rVV10": -0.69, "rev-vdW-DF2": -0.63, "RPBE": -0.6}, {"member": "2", "r²SCAN+rVV10": -0.31, "rev-vdW-DF2": -0.3, "RPBE": -0.31}], "agreement": {"margin": 0.03, "all methods but RPBE": {"on_each_member's_sign": {"agree": 3, "disagree": 0}, "on_each_pair's_order": {"agree": 3, "disagree": 0}}, "all methods": {"on_each_member's_sign": {"agree": 3, "disagree": 0}, "on_each_pair's_order": {"agree": 3, "disagree": 0}}, "rev-vdW-DF2 against r²SCAN+rVV10": {"on_each_member's_sign": {"agree": 3, "disagree": 0}, "on_each_pair's_order": {"agree": 3, "disagree": 0}, "mean_difference": 0.247, "mean_absolute_difference_as_percent_of_the_mean_size": 15.5, "mean_absolute_difference_in_changes_between_members_as_percent_of_their_mean_size": 19.1}, "RPBE against r²SCAN+rVV10": {"on_each_member's_sign": {"agree": 3, "disagree": 0}, "on_each_pair's_order": {"agree": 3, "disagree": 0}, "mean_difference": 0.77, "mean_absolute_difference_as_percent_of_the_mean_size": 48.4, "mean_absolute_difference_in_changes_between_members_as_percent_of_their_mean_size": 64.2}}}]}